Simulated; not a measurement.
{"formula": "KBaB5O9", "space_group": "P2_1/c", "property": "relaxed structure and ground state", "method": {"name": "revPBE+D3", "program": "dft", "in_general": "The crystal is relaxed with density functional theory in a plane-wave PAW code, using revPBE+D3, with spin. That is revPBE, a GGA functional, with the D3(BJ) correction for dispersion forces. DFT starts from a learned potential's guess (PET-MAD or PET-OMat) where that lies near the starting structure, and from the starting structure too where the guess goes far. A few collinear magnetic orders are tried wherever a moment survives, and the relaxation keeps the starting symmetry unless such an order lowers it. All this is at 0 K, for perfectly ordered crystals, without zero-point energy, spin–orbit coupling or a Hubbard U."}, "structure": {"cell": {"a": 6.735, "b": 14.586, "c": 8.461, "beta": 104.69}, "sites": [["K", "4e", 0.0348, 0.0854, 0.3417], ["Ba", "4e", 0.4075, 0.7283, 0.4397], ["B", "4e", 0.0479, 0.1515, 0.8673], ["B", "4e", 0.0869, 0.2434, 0.6246], ["B", "4e", 0.2952, 0.5599, 0.7216], ["B", "4e", 0.3332, 0.1143, 0.7346], ["B", "4e", 0.4206, 0.5486, 0.1746], ["O", "4e", 0.0111, 0.1838, 0.0243], ["O", "4e", 0.0151, 0.7278, 0.7554], ["O", "4e", 0.0889, 0.5717, 0.6869], ["O", "4e", 0.2488, 0.189, 0.6091], ["O", "4e", 0.262, 0.1276, 0.881], ["O", "4e", 0.2831, 0.025, 0.6549], ["O", "4e", 0.3606, 0.6362, 0.1451], ["O", "4e", 0.368, 0.0281, 0.2656], ["O", "4e", 0.4348, 0.6301, 0.7199]], "relaxed_in": "revPBE+D3", "starting_structure": "a measured one from the Crystallography Open Database", "before_relaxation": {"space_group": "P2_1/c", "cell": {"a": 6.668, "b": 14.511, "c": 8.419, "beta": 105.09}, "sites": [["K", "4e", 0.0321, 0.0855, 0.3367], ["Ba", "4e", 0.4094, 0.7298, 0.4426], ["B", "4e", 0.044, 0.1542, 0.8642], ["B", "4e", 0.084, 0.2439, 0.6209], ["B", "4e", 0.295, 0.5611, 0.7278], ["B", "4e", 0.335, 0.1143, 0.7321], ["B", "4e", 0.42, 0.5474, 0.1748], ["O", "4e", 0.0111, 0.1848, 0.0195], ["O", "4e", 0.0153, 0.7304, 0.7581], ["O", "4e", 0.0897, 0.5746, 0.6933], ["O", "4e", 0.2464, 0.1877, 0.6057], ["O", "4e", 0.2609, 0.1304, 0.878], ["O", "4e", 0.2828, 0.0259, 0.6571], ["O", "4e", 0.362, 0.6354, 0.1487], ["O", "4e", 0.3672, 0.0254, 0.271], ["O", "4e", 0.4356, 0.6317, 0.7207]]}}, "values": {"volume_Å3_per_atom": 12.56, "density_g_per_cm3": 3.09, "formation_energy_eV_per_atom": -2.497, "band_gap_eV": 5.43, "least_direct_gap_eV": 5.45, "magnetic_order": "none"}, "measured": ["Measured at an unlisted temperature: a = 6.668 Å, b = 14.511 Å, c = 8.419 Å and β = 105.09° (Mutailipu et al., Inorganic Chemistry, 2016; COD 4348978). The relaxed volume is 2.2% larger. In the measured cell, the relaxed fractional coordinates put every atom within 0.07 Å of its measured place."], "notes_on_the_results": {"notes": ["Relaxed KBaB₅O₉: space group P2_1/c, 64 atoms in the primitive cell, 12.56 Å³ per atom, 3.09 g/cm³", "Neighbours: K has 8 O at 2.62 to 3.01 Å. Ba has 8 O at 2.70 to 2.98 Å [distorted BaO₈ hexagonal bipyramid]. B1 and B4 have 4 O at 1.45 to 1.53 Å. B2, B3 and B5 have 3 O at 1.34 to 1.42 Å. O1, O2 and O4 have 2 B at 1.37 to 1.53 Å (120 to 133° apart), 1 Ba at 2.73 to 2.98 Å and 1 K at 2.80 to 3.01 Å. O3 and O8 have 2 B at 1.36 to 1.48 Å (123 to 133° apart) and 1 K at 2.62 to 2.71 Å. O5 has 2 B at 1.45 and 1.46 Å (120° apart) and 1 Ba at 2.78 Å. O6 has 2 B at 1.40 and 1.47 Å (124° apart) and 2 K at 2.68 and 2.89 Å. O7 has 1 B at 1.34 Å, 2 Ba at 2.70 and 2.78 Å and 1 K at 2.79 Å. O9 has 2 B at 1.39 and 1.53 Å (122° apart) and 2 Ba at 2.74 and 2.82 Å. The shortest K–B distance is 3.08 Å, Ba–B 3.26 Å, K–K 3.77 Å and K–Ba 3.91 Å.", "Formation energy: −2.497 eV per atom, from bcc K (space group Im-3m), bcc Ba (space group Im-3m), α-rhombohedral B (space group R-3m) and O₂ molecules.", "Magnetism: no moments survive from a start with parallel spins.", "Band gap (revPBE+D3): 5.43 eV, indirect, from a point near k = (0.29, 0, 0.13) to Γ. The least direct gap is 5.45 eV, at Γ. Here k is in the reciprocal axes of the conventional cell."]}, "run_times": {"this_calculation": ["The learned potential PET-MAD, first guess at the structure, which DFT may not use (64 atoms): 30 s on 4 vCPUs (AMD EPYC).", "revPBE+D3 single point, 2 runs (64 atoms): 39 s (48 k-points) and 48 s (12 k-points, spin-polarised) on 16 vCPUs.", "revPBE+D3 relaxation (64 atoms, 12 k-points, 7 steps): 14 s on 16 vCPUs (AMD EPYC).", "revPBE+D3 single point with band energies, 2 runs (64 atoms, 12 k-points): 29 s (bands at 47 k-points) and 30 s (bands at 15 k-points) on 16 vCPUs (AMD EPYC).", "s-dftd3, D3 dispersion energies at several volumes (64 atoms): 1 s on 4 vCPUs (AMD EPYC).", "Together these used 45 vCPU-minutes."]}}